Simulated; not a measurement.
{"formula": "LaIrSn3", "space_group": "Pmn2_1", "property": "Mössbauer parameters", "of": {"nucleus": "193Ir"}, "method": {"name": "r²SCAN", "program": "dft", "known_error": "These runs use's own PAW data, which differ from the ground state's."}, "notes": ["Spin–orbit coupling is left out, which can move the gradients at and beside Ir and Sn. In our tests it moved some heavy elements' by next to nothing, and Bi's in Bi₂Se₃ by over half."], "values": {"sites": {"Ir": {"isomer_shift_mm_per_s": -0.3, "quadrupole_splitting_mm_per_s": -1.32, "Vzz_1e21_V_per_m2": -7.8, "asymmetry": 0.78, "Vzz_axis": "at 17° to its shortest bond (to Sn)"}}}, "structure": {"cell": {"a": 6.749, "b": 6.096, "c": 6.249}, "sites": [["La", "2a", 0, 0.1354, 0], ["Ir", "2a", 0, 0.6055, 0.2375], ["Sn", "2a", 0, 0.8946, 0.5386], ["Sn", "4b", 0.2408, 0.3353, 0.4376]], "relaxed_in": "r²SCAN", "starting_structure": "a calculated one from the Alexandria database"}, "ground_state": {"method": "r²SCAN", "program": "dft", "energy_above_hull_meV_per_atom": 31, "magnetic_order": "none"}, "notes_on_the_results": {"notes": ["The parameters are for atoms at rest. Velocities are for the γ ray of 73 keV. The splitting has the sign of eQVzz, for the ground level's tabulated quadrupole moment Q of +751 mb (Stone, IAEA, INDC(NDS)-0833, 2021).", "By Löwdin's projections in the DFT code, Ir's d orbitals hold 8.20 electrons, and dxy + dx²−y² − (dxz + dyz)/2 − dz² is −0.12, with z along the axis of Vzz. These counts move charge from anions to cations, so they compare only between sites with like neighbours, and to about 0.03 electron. A positive imbalance makes Vzz more positive, but uneven p orbitals, which aren't counted, often outweigh it.", "The isomer shift is against Ir metal, from the density at the nucleus by a straight line that is fitted to the measured shifts of 7 sites. So few sites make the known error itself unsure, and five of them are complex ions, which we calculated in salts of our own choice."]}, "run_times": {"this_property": ["r²SCAN single point with electric field gradients (10 atoms, 1,540 k-points): 61 s on 16 vCPUs (Intel Xeon).", "r²SCAN single point with electric field gradients on a coarser k-mesh as a check (10 atoms, 720 k-points): 4.4 min on 4 vCPUs (Intel Xeon).", "r²SCAN single point (10 atoms, 320 k-points): 48 s on 4 vCPUs (AMD EPYC).", "Together these used 37 vCPU-minutes."]}}